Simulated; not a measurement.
{"material": "amorphous Si₂N₂O", "defect": "As in place of Si", "method": "These results are calculated by density functional theory, in the hybrid HSE06 unless a key names another functional. The film is modelled by 6 periodic cells, with no surface, which were chosen from 32 for a low energy, a wide gap and few dangling bonds. First the learned potential PET-MAD-S 1.6 quenched 1 from the melt at about 60 K/ps, with springs to keep hot anions from pairing; learned NEP potentials quenched 5 from the melt at about 4 K/ps and a chosen density, with springs against gas molecules, and the learned PET-MAD-S 1.6 annealed those. r²SCAN then aged each by keeping whichever of over 100 local disturbances lowered it, and r²SCAN+rVV10 relaxed it to zero stress. Plain r²SCAN then relaxed its atoms once more. Each site is a random Si atom of a cell. The film only relaxes about the defect, and isn't melted or annealed with it, so an impurity that was there during growth may be bonded otherwise. Our plane-wave PAW DFT code relaxed each charge at fixed volume and spin, first in r²SCAN (500 eV) from distorted starts and from the neighbouring charges' structures, and then in HSE06 (450 eV) from the best of those, at the k-point (¼, ¼, ¼), with Γ too for the band edges. Spin–orbit coupling and zero-point motion are left out. Charged cells have Kumagai and Oba's correction, and vertical levels that of Gake et al., both in our own code, with the film's dielectric constants from perturbation theory in r²SCAN, at Γ in one to three of its cells.", "known_error": "In our tests, mostly on vacancies, H and main-group guests in oxides and nitrides, a site's thermodynamic level in HSE06 moved by 0.05 eV in VASP at the same structures (root mean square), by 0.2 in a cell four times as large, and by 0.2 with 60% more starts, which moved a mean of six sites by 0.1. Most hardly moved, and a few by 1 eV or more. Those starts moved HSE06's vertical levels by 0.4 eV, and formation energies in both HSE06 and r²SCAN by 0.2, apart from two sites in Si₃N₄. Where we compared them, HSE06's gaps of such cells lay from about 1.5 eV under measured ones (SiO₂ and AlN) to about 1 over (Nb₂O₅), so whether a level near an edge is in a real film's gap isn't settled.", "check_against_measurements": "We found no measured level of an identified defect in an amorphous nitride. In HSE06, eleven vertical levels in amorphous oxides were 0.9 eV from measured absorption, photoemission and detrapping energies (root mean square), which misses our bar of 0.6, though an absorption also has the attraction that these leave out. The error in a change was 1.2 eV, against 2.1 for predicting none. HSE06's thermodynamic levels in two silicate glasses failed against redox potentials in melts: under 80% of pairs were in order, and changes were worse than predicting none. A melt compensates each charge and these cells don't, and the errors follow the defect's charge, by about 1 eV for each unit.", "definitions": "A level is the Fermi level at which two relaxed charges are equal in energy, whatever barrier lies between them. A vertical level keeps the atoms of its first charge, and has no attraction between electron and hole. Each method's edges are its own highest filled and lowest empty levels of the same cell with nothing added. They can be tail states, and they and the film's own traps can lie on the miscoordinated atoms that a fast quench leaves. U is the level at which a charge gains an electron less that at which it loses one. It is given only at sites where every carrier is on or beside the defect, and the spin on the As changes in both steps with no bond between anions made or broken, so its mean needn't be the difference of the mean levels. A carrier counts as spread if under about half of it lies in a sphere of 15 atoms' volume. So small a cell can't hold a shallow, hydrogen-like state. A state with no unpaired electron is spin-restricted. Each method has its own state of each charge, which is the lowest that it found, except that one with a spread carrier has to be 0.7 eV lower to count, and one with a carrier trapped elsewhere 0.5 eV. Charges that weren't tried can be lower, as the film itself can trap further carriers. A bond is any contact within 0.45 Å of the covalent radii's sum that no third atom bridges at over 80°. Formation energies have the Fermi level at the method's own valence edge, and exchange atoms with black As and Si. They leave out what the glass itself gained, where undoing the defect shows a gain. If the As held all the change, its formal valence would be the charge plus 4. An atom's spin or share is that in its Voronoi cell.", "charges_tried": ["+1", "0", "−1"], "site": "2 of 6", "place_angstrom": [0.39, 1.11, 0.57], "bonds_of_the_Si_that_was_there_in_r2scan": "O at 1.61, N at 1.75, N at 1.77, N at 1.78 Å", "the_host_cells_atoms_by_number_of_bonds_in_r2scan": {"N": {"3": 44}, "O": {"2": 21, "3": 1}, "Si": {"4": 43, "5": 1}}, "structure_before_relaxing_made_from_the_r2scan_host": {"lattice_angstrom": [[11.263, -0.016, 0.034], [-0.017, 10.903, 0.056], [0.034, 0.056, 10.665]], "positions_angstrom": {"N1": [6.02, 0.72, 3.54], "N2": [8.65, 7.94, 7.77], "N3": [4.71, 7.51, 4.01], "N4": [7.74, 3.04, 8.18], "N5": [6.32, 3.41, 5.76], "N6": [2.37, 7.29, 5.45], "N7": [6.5, 10.7, 0.97], "N8": [9.62, 5.68, 1.91], "N9": [10.69, 3.6, 8.2], "N10": [6.73, 6.62, 5.93], "N11": [1.25, 10.53, 1.09], "N12": [2.36, 8.03, 0.31], "N13": [1.79, 3.39, 8.07], "N14": [4.74, 6.95, 9.86], "N15": [2.64, 7.97, 8.29], "N16": [6.69, 5.69, 8.48], "N17": [4.61, 8.49, 6.54], "N18": [7.08, 6.24, 0.83], "N19": [3.99, 10.61, 2.2], "N20": [11.16, 1.14, 9.6], "N21": [6.16, 3.87, 10.51], "N22": [10.05, 3.63, 3.53], "N23": [0.13, 8.1, 6.72], "N24": [7.45, 0.67, 6.04], "N25": [9.88, 1.01, 4.5], "N26": [3.45, 3.3, 0.99], "N27": [0.91, 2.76, 0.24], "N28": [10.05, 10.53, 7.37], "N29": [9.3, 9.41, 5.38], "N30": [0.41, 9.38, 9.29], "N31": [7.08, 8.58, 10.02], "N32": [9.05, 10.04, 9.87], "N33": [0.37, 3.45, 5.36], "N34": [3.88, 5.75, 7.33], "N35": [4.93, 4.99, 4.56], "N36": [2.87, 6.47, 2.73], "N37": [0.07, 6.18, 4.13], "N38": [4.34, 9.75, 10.13], "N39": [4.14, 2.52, 3.79], "N40": [4.3, 4.11, 8.98], "N41": [4.5, 10.82, 5.25], "N42": [9.05, 2.83, 6.14], "N43": [6.81, 9.15, 4.66], "N44": [0.33, 7.7, 1.61], "O45": [0.87, 5.58, 6.73], "O46": [2.13, 9.99, 6.81], "O47": [8.67, 4.71, 10.08], "O48": [5.34, 8.25, 1.4], "O49": [2.15, 9.01, 3.32], "O50": [10.62, 1.09, 1.84], "O51": [9.45, 7.24, 10.31], "O52": [1.65, 5.37, 0.57], "O53": [4.24, 11.06, 7.78], "O54": [6.55, 0.19, 8.98], "O55": [9.15, 7.69, 3.39], "O56": [7.66, 3.94, 2.01], "O57": [3.64, 3.22, 6.32], "O58": [5.13, 4.85, 2.14], "O59": [8.9, 5.35, 7.1], "O60": [8.79, 10.11, 2.89], "O61": [8.21, 1.54, 2.19], "O62": [2.38, 0.68, 3.57], "O63": [4.5, 1.57, 9.88], "O64": [5.68, 2.27, 1.63], "O65": [7.86, 5.13, 4.17], "O66": [1.39, 3.97, 2.74], "Si67": [9.17, 3.78, 7.54], "Si68": [4.98, 9.83, 1.1], "Si69": [5.76, 7.96, 5.31], "Si70": [3.78, 10.08, 6.59], "Si71": [7.27, 4.25, 9.29], "Si72": [7.35, 10.28, 10.2], "Si73": [10.47, 6.95, 2.75], "Si74": [2.31, 10.43, 2.49], "Si75": [4.16, 0.69, 3.67], "Si76": [7.44, 2.35, 6.53], "Si77": [3.55, 8.22, 9.74], "Si78": [7.74, 6.49, 7.34], "Si79": [1.84, 6.79, 1.35], "Si80": [8.65, 8.37, 9.45], "Si81": [8.77, 5.95, 0.44], "Si82": [2.97, 7.76, 3.92], "Si83": [6.52, 4.7, 1.21], "Si84": [4.6, 3.12, 10.29], "Si85": [6.26, 10.78, 5.0], "Si86": [4.7, 3.4, 5.12], "Si87": [1.82, 3.86, 1.15], "Si88": [3.39, 7.29, 6.86], "Si89": [8.44, 8.99, 4.02], "Si90": [8.8, 4.58, 2.96], "Si91": [10.44, 10.63, 9.03], "Si92": [3.3, 4.08, 7.65], "Si93": [0.54, 2.77, 9.19], "Si94": [6.69, 1.04, 2.08], "Si95": [9.17, 0.13, 5.87], "Si96": [4.92, 0.19, 9.16], "Si97": [4.42, 5.98, 3.3], "Si98": [4.96, 5.7, 8.7], "Si99": [6.57, 5.06, 5.15], "Si100": [9.43, 0.71, 2.86], "Si101": [6.05, 7.44, 0.16], "Si102": [0.29, 4.42, 3.88], "Si103": [0.62, 4.0, 6.96], "Si104": [0.92, 8.96, 0.34], "Si105": [0.73, 6.83, 5.68], "Si106": [1.29, 8.92, 7.8], "Si107": [9.85, 8.82, 6.84], "Si108": [4.48, 3.11, 2.29], "Si109": [10.15, 2.64, 4.91], "As110": [0.39, 1.11, 0.57]}}, "gap_in_hse06_ev": 4.63, "gap_in_r2scan_ev": 3.67, "levels": [{"charges": "+1/0", "above_valence_edge_in_hse06_ev": 1.83, "below_conduction_edge_in_hse06_ev": 2.8, "above_valence_edge_in_r2scan_ev": 1.04}, {"charges": "0/−1", "above_valence_edge_in_hse06_ev": 2.12, "below_conduction_edge_in_hse06_ev": 2.51, "above_valence_edge_in_r2scan_ev": 1.45}], "vertical_levels": [{"from_charge": "+1", "to_charge": "0", "above_valence_edge_in_hse06_ev": 3.85, "below_conduction_edge_in_hse06_ev": 0.78}, {"from_charge": "0", "to_charge": "+1", "above_valence_edge_in_hse06_ev": 0.11, "below_conduction_edge_in_hse06_ev": 4.52}, {"from_charge": "0", "to_charge": "−1", "above_valence_edge_in_hse06_ev": 3.47, "below_conduction_edge_in_hse06_ev": 1.16}, {"from_charge": "−1", "to_charge": "0", "above_valence_edge_in_hse06_ev": 0.98, "below_conduction_edge_in_hse06_ev": 3.64}], "u_by_charge_in_hse06_ev": {"0": 0.29}, "states_in_hse06": [{"charge": "+1", "unpaired_electrons": 0, "lowest_of_the_charges_tried_at_fermi_levels": "below 1.83 eV", "formation_energy_in_r2scan_ev": 4.04, "correction_included_in_hse06_ev": 0.36, "bonds_of_the_added_As": "O at 1.68, N at 1.79, N at 1.80, N at 1.80 Å", "unpaired_electrons_tried_in_either_method": [0], "starts": {"HSE06": 1, "r²SCAN": 11}, "largest_force_ev_per_angstrom": 0.011}, {"charge": "0", "unpaired_electrons": 1, "carriers": "on or beside the defect", "lowest_of_the_charges_tried_at_fermi_levels": "above 1.83 eV and below 2.12 eV", "formation_energy_in_r2scan_ev": 5.08, "bonds_of_the_added_As": "O at 1.73, N at 1.87, N at 1.92, N at 2.00 Å", "atoms_with_most_spin": [{"atom": "As110", "spin": 0.35}, {"atom": "N27", "spin": 0.3, "from_the_added_atom_angstrom": 2.0, "bonds": "Si at 1.68, Si at 1.71, As at 2.00 Å"}, {"atom": "N11", "spin": 0.21, "from_the_added_atom_angstrom": 1.9, "bonds": "Si at 1.72, Si at 1.75, As at 1.92 Å"}], "unpaired_electrons_tried_in_either_method": [1], "starts": {"HSE06": 1, "r²SCAN": 10}, "largest_force_ev_per_angstrom": 0.013, "relaxed_positions_of_atoms_that_moved_over_0.15_angstrom": {"N11": [1.14, 10.33, 1.25], "N27": [0.72, 3.11, 0.13], "O52": [1.83, 5.46, 0.51], "As110": [0.63, 1.18, 0.65]}}, {"charge": "−1", "unpaired_electrons": 0, "carriers": "on or beside the defect", "lowest_of_the_charges_tried_at_fermi_levels": "above 2.12 eV", "formation_energy_in_r2scan_ev": 6.53, "correction_included_in_hse06_ev": 0.2, "bonds_of_the_added_As": "O at 1.77, N at 1.92, N at 1.95 Å", "unpaired_electrons_tried_in_either_method": [0, 2], "starts": {"HSE06": 1, "r²SCAN": 17}, "largest_force_ev_per_angstrom": 0.023, "relaxed_positions_of_atoms_that_moved_over_0.15_angstrom": {"N9": [10.67, 3.53, 8.02], "N11": [1.11, 10.29, 1.29], "N20": [11.35, 1.2, 9.64], "N27": [0.57, 3.44, 0.02], "O50": [10.46, 1.03, 1.71], "O52": [2.08, 5.52, 0.49], "O66": [1.34, 4.11, 2.59], "Si87": [1.77, 4.01, 0.97], "Si93": [0.49, 2.91, 9.16], "As110": [0.72, 1.21, 0.77]}}]}